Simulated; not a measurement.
{"formula": "MnPdCuAu", "space_group": "I-4m2", "property": "magnetic moments under pressure", "method": {"name": "r²SCAN, from cells of slightly less and more volume with the shape and atoms relaxed, at 0 K", "program": "dft", "known_error": "In our tests of r²SCAN on three strongly magnetic metals, the net moment's fall with pressure was within 12% of the measured one in two of them, but three times too small in YFe₂, and in 29 crystals whose d ln m/d ln V was 1 or more, another meta-GGA found no magnetic order in half, and typically differed by a factor of two in the rest."}, "notes": ["The values leave out spin–orbit coupling.", "The remaining notes are on the crystal's structure and ground state.", "r²SCAN can give a metal moments that are too large, or that the real one lacks, and can choose the wrong order."], "caution": "The crystal's structure or ground state is in some doubt; see the notes after the results.", "values": {"log_moment_slope_with_log_volume": 0.3, "hydrostatic_bulk_modulus_GPa": 150}, "structure": {"cell": {"a": 3.972, "c": 7.408}, "sites": [["Mn", "2a", 0, 0, 0], ["Pd", "2c", 0, 0.5, 0.25], ["Cu", "2b", 0, 0, 0.5], ["Au", "2d", 0, 0.5, 0.75]], "relaxed_in": "r²SCAN", "starting_structure": "a calculated one from the Alexandria database"}, "ground_state": {"method": "r²SCAN", "program": "dft", "energy_above_hull_meV_per_atom": 0, "magnetic_order": "antiferromagnetic"}, "notes_on_the_results": {"notes": ["With 2% less and more volume (steps of 0.02 in ln V), and the shape and atoms relaxed, in the same magnetic order, the pressure changes by +3.16 and −2.85 GPa, which is a bulk modulus of 150 GPa. Each 1% of volume changes a by 0.31% and c by 0.38%.", "The integral of the spin density's size, which is 1.18 μB per atom, changes by −0.62% when squeezed and by +0.59% when stretched, so d ln m/d ln V is 0.30.", "The remaining notes are on the crystal's structure and ground state.", "The crystal's relaxation began in space group F-43m with 4 atoms in the primitive cell, and didn't keep that symmetry.", "Against the structure on which the magnetic orders were first compared, the lowest one's relaxation strains the crystal by up to 18.1%."]}, "run_times": {"this_property": ["r²SCAN relaxation in a fixed cell, 5 runs (8 atoms, 810 k-points, spin-polarised, 1 step): 20 to 31 s each on 16 vCPUs (Intel Xeon), summing to 2.0 min."]}}